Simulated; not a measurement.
{"material": "amorphous Ta₀.₈B₀.₂O₂.₃ on Si₃Ge", "family": "amorphous insulators on silicon, germanium and other cubic channels", "design": {"channel": "Si3Ge", "host": "Ta", "guest": "B", "share": 0.2, "nitrogen": 0}, "what": "one periodic stack of amorphous Ta₀.₈B₀.₂O₂.₃ and Si₃Ge(001), with two interfaces", "formula": "Ta27B7Ge24O94Si64", "method": "A stack is periodic, with two abrupt interfaces on Si₃Ge(001), and has no native oxide, interlayer, hydrogen or fixed charge. The insulator has just enough extra anions to take the electrons of the faces' cut bonds. The channel is an unstrained, ordered cell of eight atoms, and not a random alloy. The insulator was melted and quenched between the faces by the learned potential PET-MAD, with every mass set to 25 u, under restraints that keep the channel whole, its back bonds free of anions, the anions apart and the film unpolarised. Then r²SCAN relaxed it for up to about eight steps at one k-point, with the channel's inner planes held, and lined up the two sides by the potentials at their atoms. The insulator's edges are medians over 6 cells of the glass alone, which PET-MAD quenched and r²SCAN relaxed. They are from PBE0 with 1/ε∞ of exact exchange, in one snapshot of PET-MAD's zero-point and 300 K vibrations. The channel's edges are HSE06's at r²SCAN's lattice, with the valence edge raised as spin–orbit coupling raises r²SCAN's. The code is our DFT code, but for the channel's lattice and spin–orbit shift and the glass's ε∞, which are VASP's.", "check_against_measurements": {"summary": "This method failed its check, against internal photoemission from one group on 12 channels and photoemission from seven groups on silicon. Between channels, a change in the insulator's conduction edge over the channel's valence edge was 0.68 eV off (root mean square), where 0.5 was allowed and predicting no change gives 0.70. A change of insulator was 0.69 eV off for electrons, against 0.64, and 0.87 for holes, against 0.92. Without silica, both were about twice as far off as predicting no change. Against internal photoemission, the conduction edges of insulators other than silica lay 0.5 eV too low on silicon, on average, and 0.5 eV too high on germanium. Barriers for holes were 0.7 eV too high on average, and Al₂O₃'s and HfO₂'s on silicon 0.9 to 2.3 eV too high. Nine of the alloy channels weren't compared, SiGe among them. The channel's gap, which the barrier for electrons subtracts, is unchecked, as are the density, the permittivity and the bonds.", "properties": {}}, "caveats": ["The potential feels no long-range field, and it sets where the ions near the interface end up, and so the interface's dipole. Melting eight pairs again in r²SCAN moved their mean barriers by up to 0.7 eV, and the standard errors leave that out.", "A stack has a gap if r²SCAN gives it over 0.3 eV at its one k-point. The others are averaged in, and the mean is unsound if they are the majority.", "By our own rule, a cell is partly crystallised if its cations' strongest Bragg peak is over half a perfect crystal's. Glassy ones have 0.15 to 0.4 of it, and some lie between.", "The hybrid's gaps of these glasses can miss those of real films by about 2 eV either way. Silica's is 9.9 eV against a measured 8.9 (Afanas'ev and Stesmans, 2000)."], "against_photoemission": "This very pair wasn't compared. In the check's Ta₂O₅ on Si, the barrier for holes is 0.53 eV above one group's measured value. This design may miss by another amount.", "this_stack": {"electron_barrier_ev": 0.903, "hole_barrier_ev": 4.029, "r2scan_gap_at_one_k_point_ev": 1.168}, "mean_of_all_stacks": {"electron_barrier_ev": 0.693, "hole_barrier_ev": 4.24, "percent_with_a_gap": 80.0}, "partly_crystallised": false, "strongest_bragg_peak_of_the_cations": 0.24, "mean_atom_of_the_channel_faces": {"bonds_to_insulator_anions": 2.062, "bonds_to_insulator_cations": 0.0, "bonds_along_the_face": 0.0, "share_with_under_four_bonds": 0.0}, "largest_force_left_ev_angstrom": 0.106, "quench_ps": 14.4, "structure_from_learned_potential": {"lattice_angstrom": [[10.99, 0.0, 0.0], [0.0, 10.99, 0.0], [0.0, 0.0, 32.075]], "sites_fractional": [["Si", 0.9478, 0.9582, 0.4308], ["Si", 0.2675, 0.2557, 0.4302], ["Si", 0.9771, 0.4648, 0.4329], ["Si", 0.2764, 0.7704, 0.4279], ["Si", 0.4825, 0.977, 0.4297], ["Si", 0.7614, 0.2718, 0.4242], ["Si", 0.5482, 0.5556, 0.4289], ["Si", 0.7556, 0.7498, 0.417], ["Ge", 0.125, 0.3676, 0.3889], ["Si", 0.3809, 0.1245, 0.3873], ["Ge", 0.1175, 0.8723, 0.3901], ["Si", 0.3849, 0.6317, 0.3864], ["Ge", 0.623, 0.3883, 0.3857], ["Si", 0.8716, 0.1207, 0.3871], ["Ge", 0.6202, 0.8782, 0.3826], ["Si", 0.8897, 0.617, 0.3852], ["Si", 0.9998, 0.245, 0.344], ["Ge", 0.2473, 0.0012, 0.3447], ["Si", 0.0044, 0.7486, 0.3429], ["Ge", 0.2521, 0.5006, 0.3452], ["Si", 0.5006, 0.2524, 0.344], ["Ge", 0.7497, 0.0042, 0.3412], ["Si", 0.4986, 0.7504, 0.3407], ["Ge", 0.755, 0.5033, 0.3414], ["Si", 0.1236, 0.1264, 0.2998], ["Si", 0.3764, 0.3736, 0.2998], ["Si", 0.1236, 0.6264, 0.2998], ["Si", 0.3764, 0.8736, 0.2998], ["Si", 0.6236, 0.1264, 0.2998], ["Si", 0.8764, 0.3736, 0.2998], ["Si", 0.6236, 0.6264, 0.2998], ["Si", 0.8764, 0.8736, 0.2998], ["Si", 0.9986, 0.0014, 0.2579], ["Si", 0.2514, 0.2486, 0.2579], ["Si", 0.9986, 0.5014, 0.2579], ["Si", 0.2514, 0.7486, 0.2579], ["Si", 0.4986, 0.0014, 0.2579], ["Si", 0.7514, 0.2486, 0.2579], ["Si", 0.4986, 0.5014, 0.2579], ["Si", 0.7514, 0.7486, 0.2579], ["Ge", 0.1236, 0.3736, 0.2151], ["Si", 0.3764, 0.1264, 0.2151], ["Ge", 0.1236, 0.8736, 0.2151], ["Si", 0.3764, 0.6264, 0.2151], ["Ge", 0.6236, 0.3736, 0.2151], ["Si", 0.8764, 0.1264, 0.2151], ["Ge", 0.6236, 0.8736, 0.2151], ["Si", 0.8764, 0.6264, 0.2151], ["Si", 0.9986, 0.2486, 0.1713], ["Ge", 0.2514, 0.0014, 0.1713], ["Si", 0.9986, 0.7486, 0.1713], ["Ge", 0.2514, 0.5014, 0.1713], ["Si", 0.4986, 0.2486, 0.1713], ["Ge", 0.7514, 0.0014, 0.1713], ["Si", 0.4986, 0.7486, 0.1713], ["Ge", 0.7514, 0.5014, 0.1713], ["Si", 0.1236, 0.1264, 0.1285], ["Si", 0.3764, 0.3736, 0.1285], ["Si", 0.1236, 0.6264, 0.1285], ["Si", 0.3764, 0.8736, 0.1285], ["Si", 0.6236, 0.1264, 0.1285], ["Si", 0.8764, 0.3736, 0.1285], ["Si", 0.6236, 0.6264, 0.1285], ["Si", 0.8764, 0.8736, 0.1285], ["Si", 0.9988, 0.0035, 0.0877], ["Si", 0.2489, 0.2509, 0.0848], ["Si", 0.0039, 0.4939, 0.0886], ["Si", 0.2596, 0.7462, 0.087], ["Si", 0.5007, 0.9996, 0.0825], ["Si", 0.7563, 0.2421, 0.0859], ["Si", 0.4923, 0.5054, 0.0855], ["Si", 0.7442, 0.7521, 0.0863], ["Ge", 0.1175, 0.3736, 0.0402], ["Si", 0.374, 0.1298, 0.0407], ["Ge", 0.1283, 0.8746, 0.049], ["Si", 0.3876, 0.6447, 0.039], ["Ge", 0.6187, 0.364, 0.048], ["Si", 0.8817, 0.1198, 0.0408], ["Ge", 0.6107, 0.8557, 0.0359], ["Si", 0.8817, 0.6242, 0.0513], ["Si", 0.0204, 0.2212, 0.9957], ["Ge", 0.2277, 0.0079, 0.9982], ["Si", 0.0023, 0.7481, 0.0106], ["Ge", 0.214, 0.5486, 0.0032], ["Si", 0.4828, 0.2733, 1.0], ["Ge", 0.7907, 0.9513, 0.9995], ["Si", 0.5561, 0.7128, 0.971], ["Ge", 0.7409, 0.5096, 0.0115], ["Ta", 0.0859, 0.4926, 0.5368], ["O", 0.0925, 0.9725, 0.8578], ["O", 0.3634, 0.057, 0.8013], ["O", 0.6337, 0.686, 0.7678], ["O", 0.4491, 0.5237, 0.5541], ["O", 0.2792, 0.6546, 0.7919], ["O", 0.2954, 0.2089, 0.709], ["O", 0.4265, 0.4015, 0.9837], ["O", 0.7774, 0.4335, 0.9634], ["O", 0.5622, 0.1918, 0.8437], ["O", 0.955, 0.3358, 0.8043], ["O", 0.1914, 0.9272, 0.502], ["B", 0.4343, 0.1962, 0.9245], ["O", 0.0933, 0.51, 0.7561], ["O", 0.6558, 0.4249, 0.8101], ["Ta", 0.879, 0.3927, 0.9213], ["Ta", 0.9441, 0.9592, 0.8207], ["B", 0.883, 0.5755, 0.681], ["O", 0.9483, 0.4309, 0.5625], ["Ta", 0.6512, 0.3335, 0.858], ["O", 0.2267, 0.7086, 0.4703], ["O", 0.5163, 0.8014, 0.6538], ["O", 0.8615, 0.7478, 0.9038], ["O", 0.2895, 0.4694, 0.7174], ["O", 0.8472, 0.1055, 0.7158], ["B", 0.6247, 0.097, 0.6008], ["O", 0.8542, 0.1203, 0.8033], ["Ta", 0.1691, 0.0011, 0.6114], ["O", 0.1, 0.3692, 0.6722], ["O", 0.1252, 0.1258, 0.9832], ["O", 0.0836, 0.047, 0.6644], ["O", 0.9575, 0.7913, 0.8245], ["Ta", 0.1821, 0.3205, 0.7241], ["Ta", 0.9878, 0.0132, 0.7114], ["O", 0.3354, 0.9048, 0.7455], ["O", 0.361, 0.3453, 0.4542], ["Ta", 0.7181, 0.5224, 0.7606], ["O", 0.9955, 0.0016, 0.5887], ["O", 0.0349, 0.9892, 0.7666], ["O", 0.9439, 0.2463, 0.6153], ["Ta", 0.881, 0.2281, 0.7608], ["O", 0.668, 0.6346, 0.9881], ["O", 0.7646, 0.9833, 0.9456], ["O", 0.1475, 0.3898, 0.866], ["Ta", 0.8778, 0.6505, 0.8517], ["O", 0.8393, 0.9717, 0.8667], ["O", 0.9126, 0.8426, 0.9864], ["Ta", 0.4177, 0.1686, 0.6636], ["O", 0.0908, 0.6637, 0.5393], ["O", 0.1149, 0.7621, 0.7264], ["O", 0.5278, 0.7067, 0.5873], ["Ta", 0.2197, 0.6293, 0.7428], ["O", 0.964, 0.2687, 0.952], ["B", 0.0107, 0.7534, 0.7037], ["O", 0.6787, 0.2199, 0.4617], ["O", 0.5145, 0.1923, 0.9579], ["Ta", 0.6553, 0.823, 0.8007], ["O", 0.2412, 0.5059, 0.949], ["Ta", 0.6111, 0.1404, 0.5106], ["O", 0.3618, 0.6784, 0.704], ["Ta", 0.4137, 0.4674, 0.9253], ["O", 0.8174, 0.5032, 0.877], ["O", 0.5569, 0.4843, 0.7331], ["O", 0.6055, 0.8018, 0.9344], ["O", 0.5003, 0.5214, 0.4753], ["Ta", 0.0921, 0.4246, 0.8112], ["O", 0.4635, 0.6231, 0.9467], ["Ta", 0.387, 0.8601, 0.6892], ["O", 0.4611, 0.021, 0.6899], ["O", 0.1974, 0.1784, 0.4674], ["O", 0.6086, 0.9324, 0.8585], ["O", 0.7777, 0.3544, 0.7456], ["Ta", 0.0095, 0.4054, 0.6232], ["O", 0.0293, 0.4933, 0.4791], ["Ta", 0.7399, 0.8702, 0.9021], ["O", 0.2344, 0.9433, 0.9454], ["O", 0.5038, 0.2762, 0.5228], ["O", 0.837, 0.5854, 0.7968], ["O", 0.1659, 0.7261, 0.8951], ["O", 0.0461, 0.5785, 0.844], ["O", 0.79, 0.9005, 0.7833], ["O", 0.9383, 0.8538, 0.6977], ["O", 0.6576, 0.6552, 0.4399], ["Ta", 0.4087, 0.4127, 0.5086], ["O", 0.2099, 0.3265, 0.784], ["B", 0.4533, 0.646, 0.5602], ["O", 0.3789, 0.8747, 0.4399], ["O", 0.567, 0.4249, 0.8969], ["B", 0.3968, 0.9622, 0.7761], ["O", 0.3287, 0.5333, 0.8793], ["O", 0.7935, 0.5758, 0.7097], ["O", 0.1996, 0.0901, 0.5608], ["Ta", 0.1581, 0.5456, 0.8949], ["O", 0.7465, 0.0797, 0.6073], ["O", 0.1, 0.6612, 0.9862], ["O", 0.5708, 0.067, 0.5634], ["O", 0.9994, 0.19, 0.5327], ["O", 0.9875, 0.0168, 0.4747], ["B", 0.5268, 0.6997, 0.6296], ["Ta", 0.2062, 0.8893, 0.891], ["O", 0.5141, 0.9226, 0.7869], ["O", 0.5575, 0.1583, 0.6294], ["Ta", 0.1171, 0.0884, 0.5079], ["Ta", 0.4725, 0.0351, 0.849], ["O", 0.1941, 0.8549, 0.5812], ["O", 0.3745, 0.7194, 0.5379], ["O", 0.2634, 0.8922, 0.6544], ["O", 0.9845, 0.6473, 0.6838], ["O", 0.7723, 0.1345, 0.53], ["O", 0.5264, 0.5868, 0.6479], ["O", 0.3724, 0.2959, 0.9132], ["O", 0.2986, 0.1205, 0.6282], ["O", 0.04, 0.2181, 0.7347], ["O", 0.883, 0.4968, 0.6476], ["O", 0.5381, 0.0221, 0.475], ["Ta", 0.2173, 0.7768, 0.5277], ["Ta", 0.8896, 0.1287, 0.5767], ["O", 0.4225, 0.0919, 0.9013], ["O", 0.3523, 0.8999, 0.8636], ["O", 0.4469, 0.3474, 0.6671], ["O", 0.792, 0.2758, 0.8852], ["O", 0.8452, 0.8507, 0.4412], ["O", 0.7127, 0.7352, 0.8479], ["Ta", 0.4494, 0.5018, 0.6915], ["O", 0.2398, 0.4158, 0.5223], ["O", 0.8665, 0.3672, 0.44], ["O", 0.0114, 0.5022, 0.9247], ["O", 0.1444, 0.4781, 0.5963]]}, "structure_after_r2scan": {"lattice_angstrom": [[10.99, 0.0, 0.0], [0.0, 10.99, 0.0], [0.0, 0.0, 32.075]], "sites_fractional": [["Si", 0.9479, 0.9574, 0.4303], ["Si", 0.265, 0.2598, 0.43], ["Si", 0.9756, 0.47, 0.4316], ["Si", 0.2749, 0.7731, 0.4269], ["Si", 0.479, 0.9784, 0.4273], ["Si", 0.7634, 0.2756, 0.4256], ["Si", 0.549, 0.5575, 0.4287], ["Si", 0.7548, 0.7511, 0.4172], ["Ge", 0.1232, 0.3705, 0.3887], ["Si", 0.3792, 0.1288, 0.3873], ["Ge", 0.1155, 0.8727, 0.3896], ["Si", 0.385, 0.6328, 0.3871], ["Ge", 0.6237, 0.3889, 0.3865], ["Si", 0.8703, 0.1218, 0.3885], ["Ge", 0.62, 0.8789, 0.3823], ["Si", 0.8876, 0.6193, 0.385], ["Si", 0.9989, 0.2445, 0.344], ["Ge", 0.2475, 0.0021, 0.3444], ["Si", 0.0035, 0.748, 0.3423], ["Ge", 0.2533, 0.5018, 0.3448], ["Si", 0.5014, 0.254, 0.3437], ["Ge", 0.7508, 0.0054, 0.3412], ["Si", 0.4983, 0.7503, 0.3404], ["Ge", 0.7548, 0.5037, 0.3411], ["Si", 0.1236, 0.1264, 0.2998], ["Si", 0.3764, 0.3736, 0.2998], ["Si", 0.1236, 0.6264, 0.2998], ["Si", 0.3764, 0.8736, 0.2998], ["Si", 0.6236, 0.1264, 0.2998], ["Si", 0.8764, 0.3736, 0.2998], ["Si", 0.6236, 0.6264, 0.2998], ["Si", 0.8764, 0.8736, 0.2998], ["Si", 0.9986, 0.0014, 0.2579], ["Si", 0.2514, 0.2486, 0.2579], ["Si", 0.9986, 0.5014, 0.2579], ["Si", 0.2514, 0.7486, 0.2579], ["Si", 0.4986, 0.0014, 0.2579], ["Si", 0.7514, 0.2486, 0.2579], ["Si", 0.4986, 0.5014, 0.2579], ["Si", 0.7514, 0.7486, 0.2579], ["Ge", 0.1236, 0.3736, 0.2151], ["Si", 0.3764, 0.1264, 0.2151], ["Ge", 0.1236, 0.8736, 0.2151], ["Si", 0.3764, 0.6264, 0.2151], ["Ge", 0.6236, 0.3736, 0.2151], ["Si", 0.8764, 0.1264, 0.2151], ["Ge", 0.6236, 0.8736, 0.2151], ["Si", 0.8764, 0.6264, 0.2151], ["Si", 0.9986, 0.2486, 0.1713], ["Ge", 0.2514, 0.0014, 0.1713], ["Si", 0.9986, 0.7486, 0.1713], ["Ge", 0.2514, 0.5014, 0.1713], ["Si", 0.4986, 0.2486, 0.1713], ["Ge", 0.7514, 0.0014, 0.1713], ["Si", 0.4986, 0.7486, 0.1713], ["Ge", 0.7514, 0.5014, 0.1713], ["Si", 0.1236, 0.1264, 0.1285], ["Si", 0.3764, 0.3736, 0.1285], ["Si", 0.1236, 0.6264, 0.1285], ["Si", 0.3764, 0.8736, 0.1285], ["Si", 0.6236, 0.1264, 0.1285], ["Si", 0.8764, 0.3736, 0.1285], ["Si", 0.6236, 0.6264, 0.1285], ["Si", 0.8764, 0.8736, 0.1285], ["Si", 0.0005, 0.002, 0.088], ["Si", 0.2471, 0.2516, 0.0848], ["Si", 0.0038, 0.4938, 0.089], ["Si", 0.2593, 0.7459, 0.0874], ["Si", 0.5008, 0.9991, 0.0827], ["Si", 0.7551, 0.2431, 0.0862], ["Si", 0.4915, 0.5048, 0.0854], ["Si", 0.7428, 0.7532, 0.0867], ["Ge", 0.1159, 0.3745, 0.0397], ["Si", 0.3741, 0.1295, 0.0414], ["Ge", 0.1292, 0.8735, 0.0488], ["Si", 0.3841, 0.6439, 0.0388], ["Ge", 0.6213, 0.3664, 0.0468], ["Si", 0.8813, 0.1194, 0.0422], ["Ge", 0.6157, 0.8615, 0.0353], ["Si", 0.8816, 0.6261, 0.053], ["Si", 0.0188, 0.2191, 0.9989], ["Ge", 0.2279, 0.0101, 0.9994], ["Si", 0.9994, 0.7482, 0.0112], ["Ge", 0.2083, 0.5507, 0.0041], ["Si", 0.4798, 0.2752, 0.0015], ["Ge", 0.7945, 0.9547, 0.0005], ["Si", 0.5604, 0.7201, 0.9762], ["Ge", 0.7454, 0.5137, 0.0123], ["Ta", 0.0837, 0.5016, 0.5351], ["O", 0.0951, 0.973, 0.8572], ["O", 0.3636, 0.071, 0.8026], ["O", 0.63, 0.6957, 0.7688], ["O", 0.4522, 0.5257, 0.5552], ["O", 0.2095, 0.6048, 0.7856], ["O", 0.2888, 0.2191, 0.7008], ["O", 0.4174, 0.4028, 0.9868], ["O", 0.7902, 0.4422, 0.9639], ["O", 0.5658, 0.2046, 0.8465], ["O", 0.9749, 0.3577, 0.798], ["O", 0.2032, 0.9354, 0.5045], ["B", 0.4307, 0.205, 0.9249], ["O", 0.0727, 0.4887, 0.732], ["O", 0.6341, 0.4489, 0.8146], ["Ta", 0.8825, 0.3833, 0.9221], ["Ta", 0.947, 0.9576, 0.8215], ["B", 0.8513, 0.5714, 0.6772], ["O", 0.9392, 0.431, 0.5562], ["Ta", 0.654, 0.3517, 0.8614], ["O", 0.2252, 0.7152, 0.4704], ["O", 0.5046, 0.8051, 0.6564], ["O", 0.857, 0.7426, 0.904], ["O", 0.2745, 0.4736, 0.6998], ["O", 0.8417, 0.1207, 0.7192], ["B", 0.6227, 0.0835, 0.5993], ["O", 0.8708, 0.1312, 0.8073], ["Ta", 0.1692, 0.0025, 0.6112], ["O", 0.0794, 0.3425, 0.6616], ["O", 0.1253, 0.1271, 0.9847], ["O", 0.0794, 0.0563, 0.6629], ["O", 0.9521, 0.7898, 0.8244], ["Ta", 0.1629, 0.3215, 0.7135], ["Ta", 0.9813, 0.0287, 0.711], ["O", 0.3289, 0.9077, 0.7505], ["O", 0.3555, 0.3516, 0.4548], ["Ta", 0.7021, 0.5255, 0.7636], ["O", 0.9962, 0.9919, 0.5878], ["O", 0.029, 0.9812, 0.7643], ["O", 0.9083, 0.2425, 0.6088], ["Ta", 0.8837, 0.2397, 0.765], ["O", 0.6768, 0.6386, 0.9879], ["O", 0.7663, 0.9839, 0.9459], ["O", 0.1752, 0.4074, 0.8554], ["Ta", 0.8729, 0.6464, 0.8526], ["O", 0.8441, 0.9679, 0.8675], ["O", 0.9105, 0.8422, 0.9865], ["Ta", 0.4246, 0.1625, 0.6637], ["O", 0.0934, 0.6722, 0.5402], ["O", 0.0813, 0.7428, 0.7148], ["O", 0.5204, 0.7126, 0.5895], ["Ta", 0.1896, 0.617, 0.7293], ["O", 0.957, 0.2602, 0.9548], ["B", 0.973, 0.7626, 0.6939], ["O", 0.6802, 0.2294, 0.4643], ["O", 0.5107, 0.1988, 0.9582], ["Ta", 0.6527, 0.8323, 0.8023], ["O", 0.2382, 0.512, 0.9486], ["Ta", 0.606, 0.1386, 0.5089], ["O", 0.3459, 0.6843, 0.7073], ["Ta", 0.4133, 0.4757, 0.9295], ["O", 0.8069, 0.4963, 0.8762], ["O", 0.5358, 0.4919, 0.7374], ["O", 0.6058, 0.804, 0.9362], ["O", 0.5037, 0.5215, 0.4758], ["Ta", 0.1174, 0.4489, 0.8035], ["O", 0.4683, 0.6264, 0.9512], ["Ta", 0.3783, 0.862, 0.6935], ["O", 0.4564, 0.0232, 0.6953], ["O", 0.1946, 0.1844, 0.4679], ["O", 0.61, 0.9415, 0.8601], ["O", 0.7611, 0.3536, 0.7553], ["Ta", 0.9802, 0.4002, 0.6161], ["O", 0.0305, 0.5057, 0.4773], ["Ta", 0.737, 0.8704, 0.9034], ["O", 0.2349, 0.9474, 0.9457], ["O", 0.5006, 0.2777, 0.5224], ["O", 0.8287, 0.5865, 0.797], ["O", 0.1706, 0.7297, 0.8943], ["O", 0.0381, 0.5817, 0.8462], ["O", 0.7859, 0.9113, 0.7849], ["O", 0.9222, 0.8743, 0.6931], ["O", 0.6581, 0.6564, 0.4406], ["Ta", 0.4092, 0.4159, 0.5084], ["O", 0.2175, 0.347, 0.7723], ["B", 0.4538, 0.6477, 0.5606], ["O", 0.3763, 0.8775, 0.4396], ["O", 0.5689, 0.4267, 0.9031], ["B", 0.3937, 0.9721, 0.7786], ["O", 0.3369, 0.5455, 0.8817], ["O", 0.7745, 0.5606, 0.7098], ["O", 0.1922, 0.0985, 0.5625], ["Ta", 0.1644, 0.5519, 0.8928], ["O", 0.7416, 0.0504, 0.6045], ["O", 0.0905, 0.6572, 0.9854], ["O", 0.5627, 0.0679, 0.5622], ["O", 0.9918, 0.183, 0.532], ["O", 0.9933, 0.0084, 0.4751], ["B", 0.5177, 0.7054, 0.6316], ["Ta", 0.2113, 0.8944, 0.8912], ["O", 0.5126, 0.9351, 0.7888], ["O", 0.5652, 0.1449, 0.6305], ["Ta", 0.116, 0.0898, 0.5075], ["Ta", 0.4769, 0.0504, 0.8495], ["O", 0.207, 0.8578, 0.5828], ["O", 0.3793, 0.7198, 0.5364], ["O", 0.2519, 0.8927, 0.6605], ["O", 0.925, 0.6695, 0.6716], ["O", 0.7672, 0.111, 0.527], ["O", 0.5216, 0.592, 0.6498], ["O", 0.3684, 0.3049, 0.9143], ["O", 0.3125, 0.1052, 0.627], ["O", 0.0411, 0.2117, 0.7345], ["O", 0.8606, 0.4841, 0.6464], ["O", 0.5348, 0.0246, 0.4727], ["Ta", 0.2232, 0.7808, 0.5273], ["Ta", 0.8809, 0.1096, 0.5736], ["O", 0.4182, 0.1007, 0.9014], ["O", 0.3558, 0.9089, 0.8636], ["O", 0.469, 0.3402, 0.669], ["O", 0.789, 0.2732, 0.8868], ["O", 0.8444, 0.8516, 0.4416], ["O", 0.7093, 0.7407, 0.8484], ["Ta", 0.4475, 0.4946, 0.6901], ["O", 0.2388, 0.4281, 0.5237], ["O", 0.8679, 0.3711, 0.4418], ["O", 0.0227, 0.48, 0.9193], ["O", 0.1209, 0.4826, 0.5962]]}, "definitions": "The barrier for holes is the channel's valence edge less the insulator's, and that for electrons is the insulator's conduction edge less the channel's. By our own rule, the glass's valence edge passes over one filled level for every 20 anions, which in oxides usually puts it 0.2 to 0.7 eV under the highest, and with nitrogen can put it further. Its conduction edge passes over up to as many empty levels that are spread over fewer than ten atoms.", "run_times": ["r²SCAN and HSE06 on the channel's crystal in our DFT code (8 atoms): 120 s on 16 vCPUs (Intel Xeon).", "melt, quench and vibrations of the glass with PET-MAD, 6 runs (99 atoms): 1,955 to 2,280 s each on 4 vCPUs (AMD EPYC).", "r²SCAN relaxation of the glass in our DFT code, 6 runs (99 atoms): 195 to 463 s each on 16 vCPUs (AMD EPYC).", "levels of the glass in our DFT code, once with HSE06 and twice with dielectric-dependent PBE0, 6 runs (99 atoms): 195 to 840 s each on 16 vCPUs (AMD EPYC, Intel Xeon).", "melt and quench of the insulator on the channel with PET-MAD, 10 runs (216 atoms): 594 to 1,890 s each on 16 vCPUs (AMD EPYC, Intel Xeon).", "r²SCAN relaxation of the stack in our DFT code, 10 runs (216 atoms): 143 to 432 s each on 16 vCPUs (AMD EPYC, Intel Xeon)."]}